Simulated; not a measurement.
{"formula": "La2InN3", "space_group": "C2/c", "property": "spin–orbit splittings at the band edges", "method": {"name": "r²SCAN with spin–orbit coupling", "program": "dft", "known_error": "In our tests on 11 semiconductors with no atom heavier than tellurium, r²SCAN's split-off energies were typically 5% under the measured ones (in Carrier and Wei, arXiv:cond-mat/0403409), while its gaps are usually too narrow, and its spin splittings have had only one test against measurement (Sakano et al., arXiv:1205.3005)."}, "notes": ["The bands, and so the gap, were made self-consistent with spin–orbit coupling, with no atom moved.", "The crystal has an inversion, which with time reversal keeps every level twofold, so no band's spins are split.", "The remaining notes are on the crystal's structure and ground state.", "The gap in r²SCAN is typically 20 to 30% too narrow, by our tests."], "structure": {"cell": {"a": 5.991, "b": 11.255, "c": 12.42, "beta": 94.38}, "sites": [["La", "8f", 0.2175, 0.1112, 0.4254], ["La", "8f", 0.2311, 0.2064, 0.8561], ["In", "8f", 0.2189, 0.497, 0.3391], ["N", "4e", 0, 0.6227, 0.25], ["N", "4e", 0, 0.9662, 0.25], ["N", "8f", 0.148, 0.3155, 0.3845], ["N", "8f", 0.1854, 0.1073, 0.023]], "relaxed_in": "r²SCAN", "starting_structure": "a guess, made by putting other elements into another crystal's structure, and relaxing or resizing it with learned potentials"}, "values": {"r²SCAN_gap_without_the_coupling_eV": 2.05, "r²SCAN_gap_with_the_coupling_eV": 2.05, "valence_top_at": "Γ", "conduction_bottom_at": "Γ", "valence_spin_splitting_meV": 0, "valence_spin_splitting_coefficient_α_eV_Å": 0, "conduction_spin_splitting_meV": 0, "conduction_spin_splitting_coefficient_α_eV_Å": 0}, "ground_state": {"method": "r²SCAN", "program": "dft", "energy_above_hull_meV_per_atom": 40, "magnetic_order": "none"}, "notes_on_the_results": {"notes": ["Without the coupling, neither edge is a threefold level that lies clear of the other bands, so no split-off energy is given."]}, "run_times": {"this_property": ["r²SCAN+SOC single point with band energies (24 atoms, 24 k-points, with a search for the band edges over many further k-points): 32 s on 16 vCPUs (AMD EPYC)."]}}